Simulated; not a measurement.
{"formula": "LiY2MnS5", "space_group": "Cmc2_1", "property": "altermagnetism and spin splitting", "method": {"name": "r²SCAN", "program": "dft", "known_error": "Its classing of a given order agreed with a second analysis for all 137 antiferromagnets in our tests, so it is as sure as the calculated order and structure."}, "notes": ["The remaining notes are on the crystal's structure and ground state.", "r²SCAN can choose the wrong magnetic order, or give one to a crystal that really has none."], "caution": "The crystal's structure or ground state is in some doubt; see the notes after the results.", "values": {"is_altermagnet": false, "largest_spin_moment_within_a_sphere_μB": 3.42, "best_other_order_less_best_altermagnet_meV_per_magnetic_atom": -85}, "structure": {"cell": {"a": 3.771, "b": 17.736, "c": 10.449}, "sites": [["Li", "4a", 0, 0.2249, 0], ["Y", "4a", 0, 0.1044, 0.307], ["Y", "4a", 0, 0.1154, 0.6906], ["Mn", "4a", 0, 0.4095, 0.4906], ["S", "4a", 0, 0.0285, 0.0682], ["S", "4a", 0, 0.308, 0.3411], ["S", "4a", 0, 0.3216, 0.6588], ["S", "4a", 0, 0.3579, 0.9999], ["S", "4a", 0, 0.4824, 0.3048]], "relaxed_in": "r²SCAN", "starting_structure": "a calculated one from the Alexandria database"}, "ground_state": {"method": "r²SCAN", "program": "dft", "energy_above_hull_meV_per_atom": 38, "magnetic_order": "antiferromagnetic"}, "notes_on_the_results": {"notes": ["In the calculated order, spins are opposed in all of the Mn–Mn pairs at 3.77 Å. The real crystal's pattern can be another.", "It isn't an altermagnet, since a translation takes one spin's atoms to the other's, which makes the two spins' bands the same at every k-point. Of the orders that were searched, the best altermagnet lies 85 meV per Mn higher. That compares the best order of each sort on the structure and k-points of the search's rougher runs, and so leaves out what each gains by relaxing.", "The remaining notes are on the crystal's structure and ground state.", "Without a U, the gap in r²SCAN of a compound with moments on an open d shell can be several times too narrow."]}}